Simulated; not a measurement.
{"formula": "La2Pt8Sn", "space_group": "Amm2", "property": "relaxed structure and formation energy", "method": {"name": "r²SCAN", "program": "our DFT code", "known_error": "On alloys and other crystals with few anions or none in our tests, it missed measured formation enthalpies by 0.05 eV per atom and volumes by 1.5% on average. Its competing phases and elements may have used any of our builds. Put on one zero, their energies agreed within 0.13 meV per atom in nine of ten, but about one magnetic run in fifty ended in another state."}, "notes": ["The values with spin–orbit coupling rest on a further run, with no atom moved. All the others leave it out. In our tests on six compounds, our DFT code and VASP differed by 0.01 eV per atom on average in the coupling's effect on the formation energy.", "The hull is built from a list of measured and predicted phases of these elements, in the same method. Most of those were relaxed by a learned potential and then loosely by DFT, which in a few left the potential's cell as it was.", "In our tests the cohesive energies of 22 transition metals missed by 0.4 eV per atom on average, and a compound carries its elements' errors in proportion.", "The states at the Fermi level are averaged over about 0.1 eV.", "A label such as Pt1 counts that element's sites, in the structure's order.", "The formation energy is relative to double hcp La, fcc Pt and grey Sn.", "Our list of phases has no other structure of this formula, so none was compared.", "r²SCAN puts grey tin, the reference for Sn, about 0.1 eV per atom too far below white tin, the metal (against the real difference in Mehl et al., arXiv:2010.07168). So a metal's formation energy can be about 0.1 eV too high for each Sn atom, as our fit to measured intermetallics also finds, with a wide scatter. That changes its energy above the hull only where elemental Sn is a competing phase."], "structure": {"cell": {"a": 4.326, "b": 18.047, "c": 5.606}, "sites": [["La", "4d", 0, 0.128, 0], ["Pt", "2a", 0, 0, 0.4412], ["Pt", "2b", 0.5, 0, 0.149], ["Pt", "4d", 0, 0.2039, 0.4844], ["Pt", "4e", 0.5, 0.1182, 0.455], ["Pt", "4e", 0.5, 0.2534, 0.2332], ["Sn", "2b", 0.5, 0, 0.7089]], "relaxed_in": "r²SCAN", "before_relaxation": {"source": "a guess, made by putting other elements into a known structure and scaling its cell", "space_group": "Amm2", "cell": {"a": 4.405, "b": 18.206, "c": 5.631}, "sites": [["La", "4d", 0, 0.1238, 0], ["Pt", "2a", 0, 0, 0.4947], ["Pt", "2b", 0.5, 0, 0.1595], ["Pt", "4d", 0, 0.2023, 0.4954], ["Pt", "4e", 0.5, 0.1135, 0.4945], ["Pt", "4e", 0.5, 0.2492, 0.2414], ["Sn", "2b", 0.5, 0, 0.7349]]}}, "values": {"formation_energy_eV_per_atom": -0.87, "energy_above_hull_meV_per_atom": 27, "cohesive_energy_eV_per_atom": 6.01, "band_gap_eV": 0.0, "states_at_fermi_level_per_eV_per_atom": 0.47, "unenhanced_sommerfeld_coefficient_mJ_per_K2_per_mol_of_atoms": 1.1, "density_g_per_cm3": 14.85, "volume_Å3_per_atom": 19.9, "magnetic_order": "none", "formation_energy_with_spin_orbit_eV_per_atom": -0.834, "band_gap_with_spin_orbit_eV": 0.0, "states_at_fermi_level_with_spin_orbit_per_eV_per_atom": 0.51, "dimensions_of_bonding": 3, "is_polar": true, "nearest_neighbours_Å": {"Pt–Sn": 2.47, "Pt–Pt": 2.66, "La–Pt": 3.03}, "neighbours": {"La": "15 Pt at 3.03 to 3.89 Å and 2 Sn at 3.56 Å", "Pt1": "2 Sn at 2.63 Å, 6 Pt (2 at 2.71 and 4 at 3.04 Å) and 4 La (2 at 3.38 and 2 at 3.89 Å) [2 more Pt at 3.69 Å]", "Pt2": "1 Sn at 2.47 Å, 4 Pt (2 at 2.71 and 2 at 2.74 Å) and 4 La at 3.27 Å [1 more Sn at 3.14 Å]", "Pt3": "8 Pt (6 at 2.66 to 2.73 and 2 at 3.26 Å) and 3 La (1 at 3.03, 1 at 3.04 and 1 at 3.20 Å)", "Pt4": "1 Sn at 2.56 Å, 7 Pt at 2.66 to 3.04 Å and 4 La (2 at 3.35 and 2 at 3.75 Å)", "Pt5": "8 Pt at 2.69 to 2.81 Å and 4 La at 3.39 Å [distorted icosahedron]", "Sn": "5 Pt (1 at 2.47, 2 at 2.56 and 2 at 2.63 Å) and 4 La at 3.56 Å [1 more Pt at 3.14 Å]"}, "lowest_mixture_of_other_formulas": [{"formula": "La2Pt7", "space_group": "R-3m", "share_of_atoms": 0.818, "formation_energy_eV_per_atom": -0.962, "structure_is_by_analogy": true}, {"formula": "PtSn", "space_group": "P6_3/mmc", "share_of_atoms": 0.182, "formation_energy_eV_per_atom": -0.607, "structure_is_from": "the Materials Project"}], "energy_above_that_mixture_meV_per_atom": 27}, "notes_on_the_results": {"notes": ["DFT reaches this structure both by itself and after a learned potential has taken the relaxation's first steps. No distortion of lower symmetry was looked for, except any that an order of spins or orbitals brings, so the crystal may be unstable against one.", "No lower state came from starting with parallel spins."]}, "run_times": {"relaxation_and_ground_state": ["The learned potential PET-MAD, first guess at the structure, which DFT may not use (11 atoms): 14 s on 4 vCPUs (AMD EPYC).", "Our DFT code, r²SCAN single point, 6 runs (11 atoms): from 19 s (48 k-points, spin-polarised) to 46 s (384 k-points) on 4 vCPUs (AMD EPYC), summing to 2.9 min.", "Our DFT code, r²SCAN relaxation (11 atoms, 224 k-points, 6 steps): 21 s on 16 vCPUs (AMD EPYC).", "Our DFT code, r²SCAN relaxation (11 atoms, 80 k-points, 5 steps): 28 s on 4 vCPUs (AMD EPYC).", "Our DFT code, r²SCAN single point with band energies (11 atoms, 240 k-points, bands at 182 k-points): 20 s on 16 vCPUs (AMD EPYC).", "Our DFT code, r²SCAN single point with density of states (11 atoms, 105 k-points, 840-point k-mesh for the density of states): 19 s on 16 vCPUs (AMD EPYC).", "Our DFT code, r²SCAN+SOC single point with density of states (11 atoms, 105 k-points, 840-point k-mesh for the density of states): 60 s on 16 vCPUs (AMD EPYC).", "Together these used 46 vCPU-minutes."]}}